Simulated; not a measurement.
{"formula": "Cs2CuCl4", "space_group": "Pnma", "property": "relaxed structure and ground state", "method": {"name": "vdW-DF3-opt2", "program": "VASP 6.6.1", "in_general": "The crystal is relaxed with density functional theory in VASP, a plane-wave PAW code, using vdW-DF3-opt2, a nonlocal van der Waals functional, with spin. DFT starts from a learned potential's guess (PET-MAD or PET-OMat) where that lies near the starting structure, and from the starting structure too where the guess goes far. A few collinear magnetic orders are tried wherever a moment survives, and the relaxation keeps the starting symmetry unless such an order lowers it. All this is at 0 K, for perfectly ordered crystals, without zero-point energy, spin–orbit coupling or a Hubbard U. VASP gives the energies, forces and stresses, and our own optimiser moves the atoms and the cell, with the stress corrected for the finite cutoff."}, "values": {"volume_Å3_per_atom": 31.38, "density_g_per_cm3": 3.56, "formation_energy_eV_per_atom": -1.573, "band_gap_eV": 0.28, "least_direct_gap_eV": 0.28, "magnetic_order": "antiferromagnetic", "net_spin_moment_μB_per_formula_unit": 0.0, "largest_atomic_spin_moment_μB": 0.49}, "structure": {"cell": {"a": 9.665, "b": 7.472, "c": 12.165}, "sites": [["Cs", "4c", 0.0105, 0.25, 0.169], ["Cs", "4c", 0.1319, 0.25, 0.6058], ["Cu", "4c", 0.23, 0.25, 0.9187], ["Cl", "4c", 0.001, 0.25, 0.8775], ["Cl", "4c", 0.3508, 0.25, 0.0775], ["Cl", "8d", 0.208, 0.0197, 0.3577]], "relaxed_in": "vdW-DF3-opt2", "starting_structure": "a measured one from the Crystallography Open Database", "before_relaxation": {"space_group": "Pnma", "cell": {"a": 9.76, "b": 7.609, "c": 12.397}, "sites": [["Cs", "4c", 0.0056, 0.25, 0.1748], ["Cs", "4c", 0.134, 0.25, 0.6032], ["Cu", "4c", 0.2305, 0.25, 0.9181], ["Cl", "4c", 0.0054, 0.25, 0.8812], ["Cl", "4c", 0.343, 0.25, 0.0751], ["Cl", "8d", 0.2063, 0.0112, 0.3556]]}}, "measured": ["Measured at an unlisted temperature: a = 9.760 Å, b = 7.609 Å and c = 12.397 Å (McGinnety, Journal of the American Chemical Society 94, 8406, 1972; COD 4124510). The relaxed volume is 4.6% smaller. In the measured cell, the relaxed fractional coordinates put every atom within 0.09 Å of its measured place."], "notes_on_the_results": {"notes": ["Relaxed Cs₂CuCl₄: space group Pnma, 28 atoms in the primitive cell, 31.38 Å³ per atom, 3.56 g/cm³", "Neighbours: Cs1 has 9 Cl at 3.41 to 3.78 Å and 1 Cu at 3.71 Å. Cs2 has 11 Cl at 3.51 to 3.98 Å and 2 Cu at 3.90 and 3.92 Å. Cu has 4 Cl (2 at 2.23, 1 at 2.26 and 1 at 2.27 Å) [CuCl₄, with angles of 98, 101, 129 and 134°]. Cl1 has 1 Cu at 2.27 Å and 5 Cs at 3.54 to 3.78 Å. Cl2 has 1 Cu at 2.26 Å and 5 Cs at 3.45 to 3.76 Å. Cl3 has 1 Cu at 2.23 Å and 5 Cs at 3.41 to 3.98 Å.", "DFT ends in this structure both from the starting structure and from a learned potential's guess.", "Formation energy: −1.573 eV per atom, from bcc Cs (space group Im-3m), fcc Cu (space group Fm-3m) and Cl₂ molecules.", "Magnetism: undecided, since the lowest states are too close to rank with confidence. One has a net moment of 0.5 μB per formula unit, and the results here are for another, which is antiferromagnetic, with no net moment. Spins are opposed in all of the Cu–Cu pairs at 6.14 Å and in none at 6.34 Å. The spins form alternating (010) layers, 3.7 Å apart. The moments within atomic spheres, whose radii are about 0.4 of each atom's shortest bond and so grow with it, are Cu ±0.49, Cl1 ±0.08, Cl2 ±0.09, Cl3 ±0.09 μB. With these spins parallel, the net moment is 1.00 μB per formula unit, which counts the spin outside the spheres too.", "No state is clearly lower than this one, of those found from 11 collinear starts. On the structure relaxed from parallel spins, rougher runs with fewer k-points give the states these energies in meV per Cu, by the share of Cu–Cu pairs that are opposed: half at 6.14 Å and all at 6.34 Å, −1.9; half at 6.14 Å and half at 6.34 Å, −1.7; half at 6.14 Å and none at 6.34 Å, −1.6; this order (all at 6.14 Å and none at 6.34 Å), −1.2; parallel, 0. With the full k-points, and relaxed only where that promised a gain, this state lies 1.1 meV per Cu below parallel spins. Relaxing this order promised next to no gain, so its structure is the one to which the parallel start relaxed. The gap depends on the order: in vdW-DF3-opt2 and on the same k-points, the other state, with a net moment of 0.5 μB per formula unit, has a gap that is 0.06 eV narrower. The list leaves out further states, from −1.0 up.", "Band gap (vdW-DF3-opt2): 0.28 eV, direct, at Γ. The valence bands are as high at the zone-boundary point k = (0, 0, 0.5), to within 0.01 eV. Here k is in the reciprocal axes of the conventional cell."]}, "run_times": {"this_calculation": ["The learned potential PET-MAD, first guess at the structure, which DFT may not use (28 atoms): 10 s on 4 vCPUs (AMD EPYC).", "VASP, vdW-DF3-opt2 single point, 22 runs: from 83 s (28 atoms, 12 k-points, light settings) to 26 min (56 atoms, 18 k-points, spin-polarised) on 32 vCPUs, summing to 3.5 h.", "The learned potential PET-OMat, finite-difference Hessian to precondition DFT's relaxation, 2 runs (28 atoms): 11 to 15 s each on 4 vCPUs (AMD EPYC).", "VASP, vdW-DF3-opt2 relaxation, 2 runs (28 atoms, spin-polarised): 12 min (8 k-points, 4 steps) and 50 min (24 k-points, 9 steps) on 32 vCPUs.", "VASP, vdW-DF3-opt2 single point with band energies (28 atoms, 36 k-points, bands at 74 k-points, spin-polarised): 30 min on 32 vCPUs (AMD EPYC).", "Together these used 162 vCPU-hours."]}}